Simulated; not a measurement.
{"formula": "HfNbO4", "space_group": "P2_1/c", "property": "relaxed structure and formation energy", "method": {"name": "r²SCAN", "program": "dft", "known_error": "On oxides and halides in our tests, it missed measured formation enthalpies by 0.07 eV per atom and volumes by 1% on average. Its competing phases and elements may have used one too. Put on one zero, their energies agreed within 0.13 meV per atom in nine of ten, but about one magnetic run in fifty ended in another state."}, "notes": ["A learned potential took the relaxation's first steps, and DFT finished it. No distortion of lower symmetry was looked for, except any that an order of spins or orbitals brings, so the crystal may be unstable against one.", "The values with spin–orbit coupling rest on a further run, with no atom moved and the spins started along c. All the others leave it out.", "The hull is built from a list of measured and predicted phases of these elements, in the same method. Most of those were relaxed by a learned potential and then loosely by DFT, which in a few left the potential's cell as it was.", "In our tests the cohesive energies of 22 transition metals missed by 0.4 eV per atom on average, and a compound carries its elements' errors in proportion.", "A label such as O1 counts that element's sites, in the structure's order.", "The formation energy is relative to hcp Hf, bcc Nb and O₂ molecules.", "Without a U, r²SCAN can turn an insulating oxide or halide with moments into a metal.", "r²SCAN can give a metal moments that are too large, or that the real one lacks, and can choose the wrong order."], "caution": "Some of these results are doubtful; see the notes after them.", "structure": {"cell": {"a": 5.768, "b": 4.784, "c": 5.791, "beta": 112.54}, "sites": [["Hf", "2a", 0, 0, 0], ["Nb", "2d", 0.5, 0, 0.5], ["O", "4e", 0.1505, 0.1946, 0.346], ["O", "4e", 0.3512, 0.7058, 0.6484]], "relaxed_in": "r²SCAN", "before_relaxation": {"source": "a calculated one from the Alexandria database", "space_group": "P2_1/c", "cell": {"a": 5.794, "b": 4.871, "c": 5.837, "beta": 113.58}, "sites": [["Hf", "2a", 0, 0, 0], ["Nb", "2d", 0.5, 0, 0.5], ["O", "4e", 0.1515, 0.1956, 0.348], ["O", "4e", 0.3518, 0.6991, 0.6537]]}}, "values": {"formation_energy_eV_per_atom": -3.209, "energy_above_hull_meV_per_atom": 88, "cohesive_energy_eV_per_atom": 7.24, "band_gap_eV": 0.0, "states_at_fermi_level_per_eV_per_atom": 0.12, "unenhanced_sommerfeld_coefficient_mJ_per_K2_per_mol_of_atoms": 0.27, "density_g_per_cm3": 7.55, "volume_Å3_per_atom": 12.3, "magnetic_order": "antiferromagnetic", "kind_of_order_is_decided_in_this_method": true, "net_moment_μB_per_formula_unit": 0.0, "formation_energy_with_spin_orbit_eV_per_atom": -3.208, "band_gap_with_spin_orbit_eV": 0.0, "states_at_fermi_level_with_spin_orbit_per_eV_per_atom": 0.11, "dimensions_of_bonding": 3, "is_polar": false, "nearest_neighbours_Å": {"Nb–O": 2.01, "Hf–O": 2.07}, "neighbours": {"Hf": "6 O (4 at 2.07 and 2 at 2.12 Å) [HfO₆ octahedron, angles 81 to 99°]", "Nb": "6 O (2 at 2.01, 2 at 2.08 and 2 at 2.12 Å) [NbO₆ octahedron, angles 80 to 100°]", "O1": "2 Hf at 2.07 Å and 1 Nb at 2.08 Å", "O2": "2 Nb at 2.01 and 2.12 Å and 1 Hf at 2.12 Å"}, "shortest_distances_of_other_pairs_Å": {"Hf–Nb": 3.21, "Hf–Hf": 3.76, "Nb–Nb": 3.76}, "lowest_mixture_of_other_formulas": [{"formula": "HfO2", "space_group": "P2_1/c", "share_of_atoms": 0.5, "formation_energy_eV_per_atom": -3.802, "structure_is_from": "the Materials Project"}, {"formula": "NbO2", "space_group": "I4_1/a", "share_of_atoms": 0.5, "formation_energy_eV_per_atom": -2.793, "structure_is_from": "the Materials Project"}], "energy_above_that_mixture_meV_per_atom": 88}, "notes_on_the_results": {"notes": ["The states at the Fermi level are averaged over about 0.1 eV. Its bands overlap so little that this average may be what gives it most of them, so they and the Sommerfeld coefficient are only rough.", "Through its 6 O, Hf shares edges with 2 Nb, and corners with 4 Hf (Hf–O–Hf 130°) and 4 Nb. Through its 6 O, Nb shares edges with 2 Hf, and corners with 4 Hf and 4 Nb (Nb–O–Nb 131°).", "Another structure of this formula, one from the Materials Project in space group C2/c, lies 3 meV per atom above the crystal, which counts as a tie, and its volume is about 9% smaller.", "Any gap is under 0.05 eV, as the valence and conduction bands touch or nearly do. They are at most 0.03 eV apart.", "With spin–orbit coupling any gap is at most 0.01 eV."]}, "run_times": {"relaxation_and_ground_state": ["The learned potential PET-MAD, first guess at the structure, which DFT may not use (12 atoms): 11 s on 4 vCPUs (AMD EPYC).", "r²SCAN single point, 2 runs (12 atoms): 13 s (200 k-points, light settings) and 15 s (64 k-points, spin-polarised) on 4 vCPUs (AMD EPYC).", "r²SCAN single point, 17 runs: from 10 s (12 atoms, 200 k-points, spin-polarised, light settings) to 49 s (24 atoms, 324 k-points, spin-polarised) on 16 vCPUs (AMD EPYC), summing to 5.5 min.", "r²SCAN relaxation, 2 runs (12 atoms, 240 k-points): 13 s (6 steps) and 42 s (spin-polarised, 13 steps) on 16 vCPUs (AMD EPYC).", "r²SCAN single point with band energies, 2 runs (24 atoms, 324 k-points, spin-polarised): 69 s (bands at 37 k-points) and 83 s (bands at 241 k-points) on 16 vCPUs (AMD EPYC).", "r²SCAN single point with density of states (24 atoms, 64 k-points, 512-point k-mesh for the density of states, spin-polarised): 62 s on 16 vCPUs (AMD EPYC).", "r²SCAN+SOC single point with density of states (24 atoms, 64 k-points, 512-point k-mesh for the density of states): 11 min on 16 vCPUs (AMD EPYC).", "r²SCAN+SOC single point with band energies (24 atoms, 64 k-points, bands at 15 k-points): 5.4 min on 16 vCPUs (AMD EPYC).", "Together these used 7.1 vCPU-hours."]}}